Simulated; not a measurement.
{"material": "A free film of monoclinic (P2₁/c) Hf0.5Zr0.5O2 with (001) faces, 8 layers of cations thick, at its crystal's own lattice, with 2 × (H2O taken up) on each face of the cell", "series": ["A free film of monoclinic (P2₁/c) Hf0.5Zr0.5O2 with (001) faces, 8 layers of cations thick, at its crystal's own lattice, with both faces ended alike. What changes is the ending.", "A free film of monoclinic (P2₁/c) Hf0.5Zr0.5O2 with (001) faces, at its crystal's own lattice, with 2 × (H2O taken up) on each face of the cell. What changes is the thickness.", "A free film of a compound in the phase monoclinic (P2₁/c) with (001) faces, 8 layers of cations thick, at its crystal's own lattice, with 2 × (H2O taken up) on each face of the cell. What changes is the compound.", "A free film of Hf0.5Zr0.5O2 with faces that come from the fluorite cube's {100}, 8 layers of cations thick, at its crystal's own lattice, with 2 × (H2O taken up) on each face of the cell. What changes is the phase and its face."], "method": "Plane-wave PAW DFT in VASP 6.6.1, with static nuclei and a 600 eV cutoff, on a neutral periodic film of Hf8Zr8O36H8 with 14 Å of vacuum and a dipole correction. It was cut from the crystal's r²SCAN+rVV10 structure (indexed on a cell of 5.109, 5.208 and 5.269 Å at 90.0°, 99.2° and 90.0°), with a face of 5.109 × 5.208 Å at 90.0°. Hf and Zr fill alternate planes, which cross the film. Energies are on a 2×2 k-mesh that is shifted off Γ. Levels are on a 2×2 one with Γ, which can miss a band's edge, and so are HSE06's energies, as differences from r²SCAN+rVV10's. One-shot HSE06 is HSE06's energy and levels on r²SCAN+rVV10's orbitals, without self-consistency. There is no vibrational energy, substrate or electrode. The learned potential PET-MAD, with an electrostatic term of ours, relaxed 1127 arrangements of a face on 1 cut of the crystal, with the inside held, and then 48 whole films. It also relaxed 1 start made from the forms that like films take at another thickness or strain, in a smaller cell or in a like compound, or from its own with Hf and Zr exchanged. With steps from PET-MAD, r²SCAN+rVV10 relaxed 3 structures, and this is the lowest that keeps the phase. The others ended +0.03 and +0.07 eV from it. No larger cell was searched, and no other phase unless this film or a like one fell into it. Every atom was free, with no symmetry. The other functionals' values are single points on that structure and on its crystal's. By our own marks, a film keeps its phase if at most a twentieth of its middle layers' bonds break, as few are new, and as vectors they lie within 0.42 Å of the crystal's on average. A bond that moves by over 1.2 Å counts as broken.", "known_errors": ["r²SCAN+rVV10's adsorption energies of water, with no vibrations, against 10 heats measured on oxides' powders: 39% off on average (our mark is 25%), and 10 are too large in size; the changes between them are 59% off (mark 50%), and 26 of 33 go the right way. This missed our marks.", "r²SCAN+rVV10's adsorption energies of water and ammonia, with no vibrations, against 6 from thermal desorption off single faces of TiO2 and MgO: 24% off on average (our mark is 25%), and 5 are too large in size; the changes between them are 40% off (mark 50%), and 6 of 6 go the right way. This met our marks.", "r²SCAN+rVV10's surface energies with water, against 7 measured on powders: 62% off on average (our mark is 25%), and 0 are too large in size; the changes between them are 92% off (mark 50%), and 13 of 17 go the right way. This missed our marks.", "The crystals' ionisation energies in HSE06, one-shot or self-consistent, against 9 from photoemission on oxides and GaN: 7% off on average (our mark is 10%), and 3 are too large in size; the changes between them are 71% off (mark 50%), and 24 of 27 go the right way. This missed our marks.", "A search with twice the effort, from another seed, found a lower form, by over 0.02 J/m², in 3 of 34 films with an ending or moved ions that keep their phase. The largest gain was 0.09 J/m², or 8% of their mean surface energy.", "The records give the forms so found, but a film with no such start may have missed as much.", "With hydrogen on the faces, the levels depend on which of several nearly tied arrangements is lowest. In 33 of our first 94 watered films with several forms, those within 0.1 eV of each other differed by over 0.5 eV in the vacuum's step, and by up to 1.9 eV, or 30% of an ionisation energy.", "In PBEsol, Quantum ESPRESSO's energies for each area differ from VASP's by 1.1% on average, in 82 of our bare films.", "On average over the 306 of our bare Hf0.5Zr0.5O2 films that had both, one-shot HSE06 differs from self-consistent HSE06 by 0.2% in the energy for each area, +0.05 eV (+0.6%) in the ionisation energy and +0.13 eV (+2.4%) in the gap."], "thickness_at_the_crystal's_density_nm": 2.08, "r²SCAN+rVV10_phase": "Of the 70 bonds that its middle has as cut, it has broken 0, and it has made 0 new. As vectors they lie 0.01 Å from the crystal's. The coordination there is 6.7. So it keeps its phase.", "energies": {"about": "The film's energy over that of its crystal and the gases, for the area of its two faces, so it's their mean. The cell takes up 4 H2O, as free molecules at 0 K.", "surface_energy_J_per_m2": {"r²SCAN+rVV10": -0.046, "r²SCAN": -0.091, "PBEsol": -0.141, "LDA": -0.399, "one-shot HSE06": 0.029, "HSE06": 0.023}, "the_compound's_usual_phase": "monoclinic (P2₁/c)", "the_film's_energy_over_that_phase's_crystal_and_the_gases_meV_per_cation": {"r²SCAN+rVV10": -9.0, "r²SCAN": -18.5, "PBEsol": -29.1, "LDA": -82.6, "one-shot HSE06": 6.1, "HSE06": 5.0}, "its_own_crystal's_part_of_that_meV_per_cation": {"r²SCAN+rVV10": 0.4, "r²SCAN": 0.3, "PBEsol": 0.1, "LDA": 0.3, "one-shot HSE06": 0.1, "HSE06": 0.1}, "coverage": "7.52 × (H2O taken up) per nm²", "energy_of_the_change_from_the_bare_film_eV": {"for": "each (H2O taken up)", "r²SCAN+rVV10": -1.641, "r²SCAN": -1.466, "PBEsol": -1.464, "LDA": -1.916, "one-shot HSE06": -1.26, "HSE06": -1.262, "methods_agree_on_the_sign": "yes"}}, "r²SCAN+rVV10_stress": {"about": "The film's stress beyond its crystal's, as the mean of its two faces. It's positive where a face would shrink, and x is along the cell's first axis.", "surface_stress_N_per_m": {"xx": 0.05, "yy": 1.29, "xy": 0.58}}, "levels_eV": {"the_top's_vacuum_over_the_bottom's": {"r²SCAN+rVV10": 0.3, "r²SCAN": 0.31, "PBEsol": 0.29, "LDA": 0.28, "HSE06": 0.31}, "about_the_edges": "Against the vacuum beside each face. The film's own edges are its last filled and first empty levels, wherever in the film they lie. The crystal's edges are those of the bulk, placed by the mean potential at the middle layers' cations, so they leave out surface states and confinement.", "the_film's_own_edges": {"r²SCAN+rVV10": {"top": {"ionisation_energy": 6.5, "electron_affinity": 2.21}, "bottom": {"ionisation_energy": 6.2, "electron_affinity": 1.9}, "gap": 4.29}, "one-shot HSE06": {"top": {"ionisation_energy": 7.24, "electron_affinity": 1.75}, "bottom": {"ionisation_energy": 6.94, "electron_affinity": 1.45}, "gap": 5.49}, "HSE06": {"top": {"ionisation_energy": 7.21, "electron_affinity": 1.82}, "bottom": {"ionisation_energy": 6.91, "electron_affinity": 1.51}, "gap": 5.4}}, "the_crystal's_edges": {"r²SCAN+rVV10": {"top": {"ionisation_energy": 6.48, "electron_affinity": 2.16}, "bottom": {"ionisation_energy": 6.17, "electron_affinity": 1.85}, "gap": 4.32}, "one-shot HSE06": {"top": {"ionisation_energy": 7.21, "electron_affinity": 1.71}, "bottom": {"ionisation_energy": 6.91, "electron_affinity": 1.4}, "gap": 5.51}, "HSE06": {"top": {"ionisation_energy": 7.19, "electron_affinity": 1.77}, "bottom": {"ionisation_energy": 6.88, "electron_affinity": 1.46}, "gap": 5.41}}, "change_in_the_crystal's_ionisation_energy_from_the_bare_film_as_the_faces'_mean": {"r²SCAN+rVV10": -1.33, "one-shot HSE06": -1.34, "HSE06": -1.35, "methods_agree_on_the_sign": "yes"}}, "r²SCAN+rVV10_structure": {"about": "Coordinations are Hoppe's effective ones, with their weighted bond lengths. An anion's charge is Bader's, with its hydrogens'. A face's anions are those down to 1.2 Å under its outer layer of cations.", "space_group_within_0.05_A": "P1", "its_cut_leaves_two_like_faces": true, "the_crystal": {"coordination": 6.7, "bond_A": 2.134, "bader_charge_e": 2.66, "anions": ["4 O on 3 cations at 2.09 Å, -1.31 e", "4 O on 4 cations at 2.20 Å, -1.36 e"]}, "layers_of_cations_from_the_top": {"coordination": [6.6, 6.7, 6.7, 6.7, 6.7, 6.7, 6.7, 6.6], "bond_A": [2.14, 2.132, 2.134, 2.133, 2.133, 2.133, 2.132, 2.139], "bader_charge_e": [2.66, 2.66, 2.66, 2.66, 2.66, 2.66, 2.66, 2.66]}, "spacings_between_them_A": [2.628, 2.603, 2.603, 2.6, 2.602, 2.602, 2.626], "their_changes_from_the_crystal's_percent": [1.1, 0.1, 0.1, 0.0, 0.0, 0.0, 1.0], "each_face's_anions_and_any_foreign_ones_inside": {"top": ["1 O on 2 cations at 2.04 Å, -1.28 e", "1 O on 3 cations at 2.10 Å, -1.31 e", "2 OH on 2 cations at 2.19 Å, -0.70 e", "1 OH2 on 1 cation at 2.37 Å, +0.01 e"], "bottom": ["1 O on 2 cations at 2.04 Å, -1.28 e", "1 O on 3 cations at 2.10 Å, -1.31 e", "1 O on 4 cations at 2.21 Å, -1.35 e", "2 OH on 2 cations at 2.18 Å, -0.70 e", "1 OH2 on 1 cation at 2.34 Å, +0.02 e"]}, "cell_A": [[5.109, 0.0, 0.0], [0.0, 5.208, 0.0], [0.0, 0.0, 36.6]], "fractional_positions": {"O": "0.5809 0.7676 0.8093; 0.2635 0.2829 0.7852; 0.0996 0.7690 0.7775; 0.7790 0.1573 0.7633; 0.6551 0.6538 0.7369; 0.3056 0.2333 0.7162; 0.2097 0.7510 0.7089; 0.8625 0.3374 0.6906; 0.7448 0.8398 0.6651; 0.3911 0.2569 0.6446; 0.2932 0.7406 0.6386; 0.9444 0.1604 0.6191; 0.8275 0.6558 0.5939; 0.4739 0.2395 0.5734; 0.3754 0.7561 0.5677; 0.0282 0.3379 0.5478; 0.9096 0.8418 0.5230; 0.5567 0.2571 0.5023; 0.4579 0.7402 0.4967; 0.1109 0.1585 0.4767; 0.9925 0.6551 0.4519; 0.6394 0.2397 0.4313; 0.5409 0.7564 0.4256; 0.1934 0.3375 0.4057; 0.0765 0.8405 0.3806; 0.7217 0.2576 0.3604; 0.6237 0.7412 0.3544; 0.2766 0.1606 0.3345; 0.1579 0.6561 0.3090; 0.8051 0.2451 0.2901; 0.7090 0.7622 0.2828; 0.3669 0.3431 0.2627; 0.2437 0.8480 0.2364; 0.9197 0.2285 0.2219; 0.7539 0.7237 0.2136; 0.4463 0.2257 0.1907", "H": "0.1778 0.2439 0.8079; 0.5026 0.5973 0.8071; 0.7699 0.7459 0.8060; 0.9013 0.0169 0.7706; 0.1193 0.9872 0.2292; 0.2571 0.2488 0.1932; 0.5259 0.3958 0.1923; 0.8381 0.7711 0.1911", "Zr": "0.4127 0.9487 0.7548; 0.5231 0.5378 0.6832; 0.6028 0.9563 0.6120; 0.6862 0.5396 0.5409; 0.7685 0.9569 0.4699; 0.8513 0.5393 0.3988; 0.9358 0.9560 0.3278; 0.0142 0.5285 0.2554", "Hf": "0.0072 0.4684 0.7434; 0.0866 0.0411 0.6714; 0.1706 0.4572 0.6004; 0.2531 0.0400 0.5293; 0.3356 0.4566 0.4582; 0.4194 0.0409 0.3871; 0.4990 0.4595 0.3160; 0.6064 0.0474 0.2449"}}, "run_times": ["a crystal's r²SCAN+rVV10 relaxation in VASP, with steps from PET-MAD, 2 runs (12 atoms): 255 to 263 s each on 16 vCPUs (AMD EPYC).", "a search of the faces with the learned potential PET-MAD, 5 runs (48 to 60 atoms): 182 to 566 s each on 16 vCPUs (AMD EPYC, Intel Xeon).", "a film's r²SCAN+rVV10 relaxation in VASP, with steps from PET-MAD, 4 runs (48 to 60 atoms): 699 to 1,409 s each on 16 vCPUs (AMD EPYC, Intel Xeon).", "relaxations with the learned potential PET-MAD, 3 runs (48 to 60 atoms): 26 to 84 s each on 8 vCPUs (AMD EPYC).", "a film's single points in VASP, in r²SCAN+rVV10, r²SCAN, PBEsol and the LDA, with Bader's charges by critic2, 2 runs (48 to 60 atoms): 1,218 to 1,514 s each on 16 vCPUs (AMD EPYC, Intel Xeon).", "a film's one-shot HSE06 single point in VASP, after one in r²SCAN+rVV10, 2 runs (48 to 60 atoms): 706 to 858 s each on 16 vCPUs (AMD EPYC, Intel Xeon).", "a film's HSE06 single point in VASP, after one in r²SCAN+rVV10, 2 runs (48 to 60 atoms): 3,801 to 7,431 s each on 32 vCPUs (AMD EPYC).", "a crystal's single points in VASP, in r²SCAN+rVV10, r²SCAN, PBEsol and the LDA, with Bader's charges by critic2 (12 atoms): 230 s on 8 vCPUs (AMD EPYC).", "a crystal's one-shot HSE06 single point in VASP, after one in r²SCAN+rVV10, 3 runs (12 atoms): 151 to 210 s each on 8 vCPUs (AMD EPYC).", "a crystal's HSE06 single point in VASP, after one in r²SCAN+rVV10 (12 atoms): 619 s on 16 vCPUs (Intel Xeon).", "a crystal's single points in VASP, in r²SCAN+rVV10, r²SCAN, PBEsol and the LDA, with Bader's charges by critic2, 2 runs (12 atoms): 261 to 322 s each on 16 vCPUs (AMD EPYC).", "a crystal's HSE06 single point in VASP, after one in r²SCAN+rVV10, 2 runs (12 atoms): 861 to 929 s each on 32 vCPUs (AMD EPYC).", "a molecule's r²SCAN+rVV10 relaxation in VASP, and its single points in the other functionals (3 atoms): 457 s on 16 vCPUs (AMD EPYC)."]}